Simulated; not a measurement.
{"formula": "Ca5(PO4)3F", "space_group": "P6_3/m", "property": "relaxed structure and ground state", "method": {"name": "optB86b-vdW", "program": "VASP 6.6.1", "in_general": "The crystal is relaxed with density functional theory in VASP, a plane-wave PAW code, using optB86b-vdW, a nonlocal van der Waals functional, with spin. DFT starts from a learned potential's guess (PET-MAD or PET-OMat) where that lies near the starting structure, and from the starting structure too where the guess goes far. A few collinear magnetic orders are tried wherever a moment survives, and the relaxation keeps the starting symmetry unless such an order lowers it. All this is at 0 K, for perfectly ordered crystals, without zero-point energy, spin–orbit coupling or a Hubbard U. VASP gives the energies, forces and stresses, and our own optimiser moves the atoms and the cell, with the stress corrected for the finite cutoff."}, "values": {"volume_Å3_per_atom": 12.43, "density_g_per_cm3": 3.21, "formation_energy_eV_per_atom": -3.172, "band_gap_eV": 5.71, "least_direct_gap_eV": 5.76, "magnetic_order": "none"}, "structure": {"cell": {"a": 9.368, "c": 6.867}, "sites": [["Ca", "4f", "1/3", "2/3", 0.0004], ["Ca", "6h", 0.0054, 0.2477, 0.25], ["P", "6h", 0.3985, 0.3686, 0.25], ["O", "6h", 0.1591, 0.6739, 0.25], ["O", "6h", 0.5323, 0.1228, 0.25], ["O", "12i", 0.0864, 0.3415, 0.5684], ["F", "2a", 0, 0, 0.25]], "relaxed_in": "optB86b-vdW", "starting_structure": "a measured one from the Crystallography Open Database", "before_relaxation": {"space_group": "P6_3/m", "cell": {"a": 9.372, "c": 6.883}, "sites": [["Ca", "4f", "1/3", "2/3", 0.0011], ["Ca", "6h", 0.0071, 0.249, 0.25], ["P", "6h", 0.3984, 0.369, 0.25], ["O", "6h", 0.1575, 0.6731, 0.25], ["O", "6h", 0.5335, 0.1211, 0.25], ["O", "12i", 0.084, 0.3411, 0.5708], ["F", "2a", 0, 0, 0.25]]}}, "measured": ["Measured at an unlisted temperature: a = 9.372 Å and c = 6.883 Å (source paper unknown; COD 2104755). The relaxed volume is 0.3% smaller. In the measured cell, the relaxed fractional coordinates put every atom within 0.03 Å of its measured place."], "notes_on_the_results": {"notes": ["Relaxed Ca₅(PO₄)₃F: space group P6_3/m, 42 atoms in the primitive cell, 12.43 Å³ per atom, 3.21 g/cm³", "Neighbours: Ca1 has 9 O (3 at 2.39, 3 at 2.44 and 3 at 2.79 Å). Ca2 has 1 F at 2.30 Å and 6 O at 2.34 to 2.70 Å [distorted CaFO₆ pentagonal bipyramid]. P has 4 O (3 at 1.55 and 1 at 1.56 Å). O1 and O3 have 1 P at 1.55 Å and 3 Ca (2 at 2.34 to 2.47 and 1 at 2.70 to 2.79 Å). O2 has 1 P at 1.56 Å and 3 Ca (1 at 2.36 and 2 at 2.44 Å). F has 3 Ca at 2.30 Å. The shortest Ca–Ca distance is 3.43 Å.", "Formation energy: −3.172 eV per atom, from fcc Ca (space group Fm-3m), black P (space group Cmce; measured enthalpies start from red P or else from white P, which lies higher), O₂ molecules and F₂ molecules.", "Magnetism: no moments survive from a start with parallel spins.", "Band gap (optB86b-vdW): 5.71 eV, indirect, from a point near k = (0.2, 0.09, 0) to Γ. At their nearest, the two edges' k-points lie 0.20 Å⁻¹ apart. The least direct gap is 5.76 eV, at Γ. Here k is in the reciprocal axes of the conventional cell."]}, "run_times": {"this_calculation": ["The learned potential PET-MAD, first guess at the structure, which DFT may not use (42 atoms): 18 s on 4 vCPUs (Intel Xeon).", "VASP, optB86b-vdW single point, 2 runs (42 atoms): 2.0 min (12 k-points, spin-polarised, light settings) and 4.4 min (80 k-points) on 32 vCPUs (AMD EPYC).", "The learned potential PET-OMat, finite-difference Hessian to precondition DFT's relaxation (42 atoms): 11 s on 4 vCPUs (Intel Xeon).", "VASP, optB86b-vdW relaxation (42 atoms, 12 k-points, 5 steps): 5.6 min on 32 vCPUs (AMD EPYC).", "VASP, optB86b-vdW single point with band energies (42 atoms, 36 k-points, bands at 80 k-points): 11 min on 32 vCPUs (AMD EPYC).", "Together these used 12 vCPU-hours."]}}